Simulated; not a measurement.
{"formula": "PdCuGa5", "space_group": "C2/c", "property": "relaxed structure and formation energy", "method": {"name": "r²SCAN", "program": "dft", "known_error": "On alloys and other crystals with few anions or none in our tests, it missed measured formation enthalpies by 0.05 eV per atom and volumes by 1.5% on average. Its competing phases and elements may have used any of our builds. Put on one zero, their energies agreed within 0.13 meV per atom in nine of ten, but about one magnetic run in fifty ended in another state."}, "notes": ["The hull is built from a list of measured and predicted phases of these elements, in the same method. Most of those were relaxed by a learned potential and then loosely by DFT, which in a few left the potential's cell as it was.", "In our tests the cohesive energies of 22 transition metals missed by 0.4 eV per atom on average, and a compound carries its elements' errors in proportion.", "The states at the Fermi level are averaged over about 0.1 eV.", "A label such as Ga1 counts that element's sites, in the structure's order.", "The formation energy is relative to fcc Pd (ferromagnetic in r²SCAN, unlike the real metal; the moments lower that metal by about 10 meV per Pd atom), fcc Cu and α-Ga.", "Our list of phases has no other structure of this formula, so none was compared."], "values": {"formation_energy_eV_per_atom": -0.12, "energy_above_hull_meV_per_atom": 122, "cohesive_energy_eV_per_atom": 3.29, "band_gap_eV": 0.0, "states_at_fermi_level_per_eV_per_atom": 0.21, "unenhanced_sommerfeld_coefficient_mJ_per_K2_per_mol_of_atoms": 0.49, "density_g_per_cm3": 7.46, "volume_Å3_per_atom": 16.5, "magnetic_order": "none", "dimensions_of_bonding": 3, "is_polar": false, "nearest_neighbours_Å": {"Cu–Ga": 2.45, "Pd–Ga": 2.49}, "neighbours": {"Pd": "8 Ga at 2.49 to 2.78 Å", "Cu": "9 Ga at 2.45 to 3.10 Å", "Ga1": "1 Cu at 2.52 Å, 6 Ga (2 at 2.59, 2 at 2.85 and 2 at 2.97 Å) and 2 Pd at 2.60 Å", "Ga2": "2 Cu at 2.45 and 3.10 Å, 5 Ga (2 at 2.48 to 2.55 and 3 at 2.91 to 2.98 Å) and 2 Pd at 2.64 and 2.78 Å", "Ga3": "1 Pd at 2.49 Å, 2 Cu at 2.49 and 2.79 Å and 9 Ga at 2.59 to 3.43 Å [1 more Pd at 3.26 Å]"}, "lowest_mixture_of_other_formulas": [{"formula": "Pd3Ga7", "space_group": "Im-3m", "share_of_atoms": 0.476, "formation_energy_eV_per_atom": -0.418, "structure_is_from": "the Materials Project"}, {"formula": "CuGa2", "space_group": "Fm-3m", "share_of_atoms": 0.429, "formation_energy_eV_per_atom": -0.099, "structure_is_by_analogy": true}, {"formula": "Ga", "share_of_atoms": 0.095}], "energy_above_that_mixture_meV_per_atom": 122}, "structure": {"cell": {"a": 6.795, "b": 6.847, "c": 9.93, "beta": 91.25}, "sites": [["Pd", "4a", 0, 0, 0], ["Cu", "4e", 0, 0.4838, 0.25], ["Ga", "4e", 0, 0.1152, 0.25], ["Ga", "8f", 0.1356, 0.3804, 0.0348], ["Ga", "8f", 0.178, 0.2321, 0.653]], "relaxed_in": "r²SCAN", "before_relaxation": {"source": "a calculated one from the Alexandria database", "space_group": "C2/c", "cell": {"a": 7.027, "b": 7.051, "c": 9.762, "beta": 90.84}, "sites": [["Pd", "4a", 0, 0, 0], ["Cu", "4e", 0, 0.4926, 0.25], ["Ga", "4e", 0, 0.1287, 0.25], ["Ga", "8f", 0.1461, 0.3901, 0.0309], ["Ga", "8f", 0.1779, 0.2231, 0.6577]]}}, "notes_on_the_results": {"notes": ["DFT reaches this structure both by itself and after a learned potential has taken the relaxation's first steps. No distortion of lower symmetry was looked for, except any that an order of spins or orbitals brings, so the crystal may be unstable against one.", "The CuGa₂ in the mixture lies 21 meV per atom below a measured form, which is in space group P4/mmm (COD 1524302).", "No moments survive from a start with parallel spins.", "Its electrons could fill whole bands, but these overlap the next by at least 0.93 eV."]}, "run_times": {"relaxation_and_ground_state": ["The learned potential PET-MAD, first guess at the structure, which DFT may not use (14 atoms): 10 s on 4 vCPUs (Intel Xeon).", "r²SCAN single point, 3 runs (14 atoms): from 23 s (48 k-points, spin-polarised) to 39 s (135 k-points, light settings) on 4 vCPUs (Intel Xeon), summing to 1.7 min.", "r²SCAN single point, 2 runs (14 atoms): 21 s (135 k-points, spin-polarised, light settings) and 26 s (384 k-points) on 16 vCPUs (Intel Xeon).", "r²SCAN relaxation, 3 runs (14 atoms): from 6 s (64 k-points, 7 steps) to 17 s (384 k-points, 6 steps) on 16 vCPUs (AMD EPYC), summing to 35 s.", "r²SCAN single point with band energies (14 atoms, 192 k-points, bands at 287 k-points): 12 s on 16 vCPUs (AMD EPYC).", "Together these used 32 vCPU-minutes."]}}